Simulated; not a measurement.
{"formula": "LaMg2In", "space_group": "F-43m", "property": "relaxed structure and formation energy", "method": {"name": "r²SCAN", "program": "dft", "known_error": "On alloys and other crystals with few anions or none in our tests, it missed measured formation enthalpies by 0.05 eV per atom and volumes by 1.5% on average. Its competing phases and elements may have used any of our builds. Put on one zero, their energies agreed within 0.13 meV per atom in nine of ten, but about one magnetic run in fifty ended in another state."}, "notes": ["A learned potential took the relaxation's first steps, and DFT finished it. No distortion of lower symmetry was looked for, except any that an order of spins or orbitals brings, so the crystal may be unstable against one.", "The hull is built from a list of measured and predicted phases of these elements, in the same method. Most of those were relaxed by a learned potential and then loosely by DFT, which in a few left the potential's cell as it was.", "The states at the Fermi level are averaged over about 0.1 eV.", "A label such as Mg1 counts that element's sites, in the structure's order.", "The formation energy is relative to double hcp La, hcp Mg and tetragonal In.", "Our list of phases has no other structure of this formula, so none was compared."], "values": {"formation_energy_eV_per_atom": -0.328, "energy_above_hull_meV_per_atom": 82, "cohesive_energy_eV_per_atom": 2.77, "band_gap_eV": 0.0, "states_at_fermi_level_per_eV_per_atom": 0.33, "unenhanced_sommerfeld_coefficient_mJ_per_K2_per_mol_of_atoms": 0.78, "density_g_per_cm3": 4.79, "volume_Å3_per_atom": 26.22, "magnetic_order": "none", "dimensions_of_bonding": 3, "is_polar": false, "nearest_neighbours_Å": {"La–In": 3.24, "Mg–Mg": 3.24}, "neighbours": {"La": "4 In at 3.24 Å and 10 Mg (4 at 3.24 and 6 at 3.74 Å)", "Mg1": "4 Mg at 3.24 Å, 4 In at 3.24 Å and 6 La at 3.74 Å", "Mg2": "4 Mg at 3.24 Å and 4 La at 3.24 Å", "In": "4 La at 3.24 Å and 4 Mg at 3.24 Å"}, "lowest_mixture_of_other_formulas": [{"formula": "LaMgIn", "space_group": "P-62m", "share_of_atoms": 0.397, "formation_energy_eV_per_atom": -0.542, "structure_is_by_analogy": true}, {"formula": "La3Mg4In4", "space_group": "Immm", "share_of_atoms": 0.324, "formation_energy_eV_per_atom": -0.523, "structure_is_from": "Alexandria"}, {"formula": "La2Mg17", "space_group": "P6_3/mmc", "share_of_atoms": 0.279, "formation_energy_eV_per_atom": -0.093, "structure_is_from": "the Materials Project"}], "energy_above_that_mixture_meV_per_atom": 82}, "structure": {"cell": {"a": 7.486}, "sites": [["La", "4a", 0, 0, 0], ["Mg", "4b", 0.5, 0.5, 0.5], ["Mg", "4c", 0.25, 0.25, 0.25], ["In", "4d", 0.75, 0.75, 0.75]], "relaxed_in": "r²SCAN", "before_relaxation": {"source": "a calculated one from the Alexandria database", "space_group": "F-43m", "cell": {"a": 7.509}, "sites": [["La", "4a", 0, 0, 0], ["Mg", "4b", 0.5, 0.5, 0.5], ["Mg", "4c", 0.25, 0.25, 0.25], ["In", "4d", 0.75, 0.75, 0.75]]}}, "notes_on_the_results": {"notes": ["No lower state came from starting with parallel or opposed spins."]}, "run_times": {"relaxation_and_ground_state": ["The learned potential PET-MAD, first guess at the structure, which DFT may not use (4 atoms): 10 s on 4 vCPUs (AMD EPYC).", "r²SCAN single point, 8 runs: from 5 s (4 atoms, 7×7×7 k-mesh, light settings) to 14 s (8 atoms, 256 k-points, spin-polarised, light settings) on 4 vCPUs (AMD EPYC), summing to 63 s.", "r²SCAN relaxation, 2 runs (4 atoms, 4 steps): 8 s (7×7×7 k-mesh) and 13 s (2,000 k-points) on 4 vCPUs (AMD EPYC).", "r²SCAN single point with band energies (4 atoms, 432 k-points, bands at 83 k-points): 11 s on 4 vCPUs (AMD EPYC).", "Together these used 7.0 vCPU-minutes."]}}